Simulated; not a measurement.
{"formula": "Sr5Mg2Zn", "space_group": "Pbam", "property": "electric field gradients and quadrupole couplings", "method": {"name": "r²SCAN", "program": "dft", "known_error": "These runs use the DFT code's usual PAW data, as the ground state did."}, "notes": ["The gradients are for atoms at rest. Vzz is the tensor's principal value of largest size. A coupling is the size of eQVzz/h, for the isotope's tabulated quadrupole moment Q (Stone, IAEA, INDC(NDS)-0833, 2021). A site's number counts its element's sites in the structure's order.", "The gradients are those of the magnetic state, whose order, uneven filling of the orbitals or slight distortion can give a site a gradient or an asymmetry that the structure's symmetry forbids. Where it makes a site's atoms differ, the largest is given. An NQR line leaves out the hyperfine field of that order, which would split it."], "caution": "Some of these results are doubtful; see the notes after them.", "structure": {"cell": {"a": 7.555, "b": 14.415, "c": 5.819}, "sites": [["Sr", "2a", 0, 0, 0], ["Sr", "4g", 0.1176, 0.285, 0], ["Sr", "4h", 0.1678, 0.5966, 0.5], ["Mg", "4h", 0.1396, 0.8569, 0.5], ["Zn", "2c", 0, 0.5, 0]], "relaxed_in": "r²SCAN", "starting_structure": "a calculated one from the Alexandria database"}, "values": {"sites": {"Sr1": {"Vzz_1e21_V_per_m2": 2.09, "asymmetry": 0.75, "isotope": "87Sr", "quadrupole_coupling_size_MHz": 15.4, "highest_NQR_line_MHz": 2.45}, "Sr2": {"Vzz_1e21_V_per_m2": 2.65, "asymmetry": 0.62, "isotope": "87Sr", "quadrupole_coupling_size_MHz": 19.6, "highest_NQR_line_MHz": 3.16}, "Sr3": {"Vzz_1e21_V_per_m2": 0.96, "asymmetry": 0.3, "isotope": "87Sr", "quadrupole_coupling_size_MHz": 7.09, "highest_NQR_line_MHz": 1.17}, "Mg": {"Vzz_1e21_V_per_m2": -0.41, "asymmetry": 0.98, "isotope": "25Mg", "quadrupole_coupling_size_MHz": 1.98, "highest_NQR_line_MHz": 0.527}, "Zn": {"Vzz_1e21_V_per_m2": 3.08, "asymmetry": 0.36, "Vzz_axis": "at 17° to its shortest bond (to Sr)", "isotope": "67Zn", "quadrupole_coupling_size_MHz": 9.09, "highest_NQR_line_MHz": 2.66}}}, "ground_state": {"method": "r²SCAN", "program": "dft", "energy_above_hull_meV_per_atom": null, "magnetic_order": "antiferromagnetic"}, "notes_on_the_results": {"notes": ["At Sr1, Sr2, Sr3 and Mg, a coarser mesh of k-points may change the gradient by up to a quarter, or by 0.04 × 10²¹ V/m² where it is small.", "Where the asymmetry is near 1, Vzz's sign and axis say little.", "The remaining notes are on the crystal's structure and ground state.", "Only some starts reach its moments, and DFT often gives such a metal moments that the real one lacks, so this one's may not be real.", "We don't give the energy above the hull, which is in doubt."]}, "run_times": {"this_property": ["r²SCAN single point with electric field gradients (16 atoms, 288 k-points, spin-polarised): 4.1 min on 16 vCPUs (Intel Xeon).", "r²SCAN single point with electric field gradients on a coarser k-mesh as a check (16 atoms, 168 k-points, spin-polarised): 6.0 min on 16 vCPUs (Intel Xeon).", "Together these used 2.7 vCPU-hours."]}}